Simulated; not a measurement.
{"formula": "Mg14ZnNiO16", "space_group": "Pmmm", "property": "magnetic ground state among collinear orders", "method": {"name": "r²SCAN+U (U = 2.4 eV on Ni)", "program": "dft", "known_error": "On oxides and halides with a U in our tests, it told rightly whether a magnet has a net moment or is an antiferromagnet in 158 of 184, missed measured ordered moments by 0.3 μB on average, and gave an order to 10 of 11 that really have none. Its competing phases and elements may have used any of our builds. Put on one zero, their energies agreed within 0.13 meV per atom in nine of ten, but about one magnetic run in fifty ended in another state."}, "notes": ["The moments are spins alone, and a site's is that within a sphere whose radius is about 0.4 of its atom's shortest bond.", "A label such as O6 counts that element's sites, in the structure's order.", "In our tests on oxides of divalent Mn or Ni, the gap in r²SCAN with a U was mostly too narrow, by up to 1.8 eV."], "caution": "Some of these results are doubtful; see the notes after them.", "values": {"magnetic_order": "antiferromagnetic", "kind_of_order_is_decided_in_this_method": true, "net_moment_μB_per_formula_unit": 0.0, "site_moments_μB": {"Ni": [1.67, -1.67], "O6": [0.04, -0.04], "O8": [0.04, -0.04]}, "list_of_orders": [{"order": "the ground state's order (spins opposed in all of the Ni–Ni pairs at 4.21 Å and half at 8.41 Å)", "energy_meV_per_magnetic_atom": -49}, {"order": "spins opposed in all of the Ni–Ni pairs at 4.21 Å and none at 8.41 Å", "energy_meV_per_magnetic_atom": -49}, {"order": "spins opposed in all of the Ni–Ni pairs at 4.21 Å and all at 8.41 Å", "energy_meV_per_magnetic_atom": -48}, {"order": "parallel spins", "energy_meV_per_magnetic_atom": 0}]}, "structure": {"cell": {"a": 4.207, "b": 8.412, "c": 8.417}, "sites": [["Mg", "1a", 0, 0, 0], ["Mg", "1c", 0, 0, 0.5], ["Mg", "2o", 0.5, 0.2503, 0], ["Mg", "2p", 0.5, 0.2512, 0.5], ["Mg", "2s", 0.5, 0, 0.2501], ["Mg", "2t", 0.5, 0.5, 0.2511], ["Mg", "4u", 0, 0.2508, 0.2505], ["Zn", "1e", 0, 0.5, 0], ["Ni", "1g", 0, 0.5, 0.5], ["O", "1b", 0.5, 0, 0], ["O", "1d", 0.5, 0, 0.5], ["O", "1f", 0.5, 0.5, 0], ["O", "1h", 0.5, 0.5, 0.5], ["O", "2m", 0, 0.2473, 0], ["O", "2n", 0, 0.2487, 0.5], ["O", "2q", 0, 0, 0.2503], ["O", "2r", 0, 0.5, 0.2519], ["O", "4v", 0.5, 0.2508, 0.25]], "relaxed_in": "r²SCAN+U (U = 2.4 eV on Ni)", "starting_structure": "a calculated one from the Materials Project"}, "ground_state": {"method": "r²SCAN+U", "program": "dft", "energy_above_hull_meV_per_atom": 6}, "notes_on_the_results": {"notes": ["By their coarse meshes of k-points, the list's energies can be several meV off.", "Spins are opposed in all of the Ni–Ni pairs at 4.21 Å. The spins form alternating (110) layers, 3.8 Å apart. The pairs that O bridges at over 140° are Ni–O–Ni at 4.21 Å (180°), all opposed.", "This is the lowest state found from nine collinear starts. The list's distances and energies, per Ni, are from rougher runs with fewer k-points, on the structure relaxed from parallel spins. With the full k-points, and relaxed only where that promised a gain, this state lies 49 meV per Ni below parallel spins. Relaxing this order promised next to no gain, so its structure is the one to which the parallel start relaxed. The list leaves out further states, from 0.0 up."]}}